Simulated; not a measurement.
{"formula": "Y2Ru2Sn", "space_group": "C2/c", "property": "electric field gradients and quadrupole couplings", "method": {"name": "r²SCAN", "program": "dft", "known_error": "In our tests on 74 crystals, 83 quadrupole couplings of various elements lay typically 10% from the measured ones, and within 25% four times in five, though small ones can be far off."}, "notes": ["The gradients are for atoms at rest. Vzz is the tensor's principal value of largest size. A coupling is the size of eQVzz/h, for the isotope's tabulated quadrupole moment Q (Stone, IAEA, INDC(NDS)-0833, 2021).", "Spin–orbit coupling is left out, which can move the gradients at and beside Sn. In our tests it moved some heavy elements' by next to nothing, and Bi's in Bi₂Se₃ by over half."], "caution": "Some of these results are doubtful; see the notes after them.", "structure": {"cell": {"a": 10.053, "b": 5.524, "c": 8.068, "beta": 105.68}, "sites": [["Y", "8f", 0.145, 0.157, 0.1458], ["Ru", "8f", 0.1451, 0.3424, 0.5103], ["Sn", "4e", 0, 0.6378, 0.25]], "relaxed_in": "r²SCAN", "starting_structure": "a calculated one from the Alexandria database"}, "values": {"sites": {"Y": {"Vzz_1e21_V_per_m2": 6.73, "asymmetry": 0.81}, "Ru": {"Vzz_1e21_V_per_m2": 1.16, "asymmetry": 0.95, "Vzz_axis": "at 63° to its shortest bond (to Ru)", "isotope": "101Ru", "quadrupole_coupling_size_MHz": 12.9, "highest_NQR_line_MHz": 3.43}, "Sn": {"Vzz_1e21_V_per_m2": -14.2, "asymmetry": 0.06}}}, "ground_state": {"method": "r²SCAN", "program": "dft", "energy_above_hull_meV_per_atom": 20, "magnetic_order": "none"}, "notes_on_the_results": {"notes": ["By Löwdin's projections, Ru's d orbitals hold 7.53 electrons, and dxy + dx²−y² − (dxz + dyz)/2 − dz² is +0.01, with z along the axis of Vzz. These counts move charge from anions to cations, so they compare only between sites with like neighbours, and to about 0.03 electron. A positive imbalance makes Vzz more positive, but uneven p orbitals, which aren't counted, often outweigh it.", "At Y and Sn, a coarser mesh of k-points may change the gradient by up to a quarter, or by 0.04 × 10²¹ V/m² where it is small.", "Where the asymmetry is near 1, Vzz's sign and axis say little."]}, "run_times": {"this_property": ["r²SCAN single point with electric field gradients, 2 runs (10 atoms): 18 s (1,008 k-points) and 30 s (1,920 k-points) on 16 vCPUs (AMD EPYC).", "r²SCAN single point (10 atoms, 405 k-points): 17 s on 16 vCPUs (AMD EPYC).", "Together these used 17 vCPU-minutes."]}}